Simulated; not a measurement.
{"formula": "Ba2Ni4Ga3Si", "space_group": "P-4m2", "property": "relaxed structure and formation energy", "method": {"name": "r²SCAN", "program": "dft", "known_error": "On alloys and other crystals with few anions or none in our tests, it missed measured formation enthalpies by 0.05 eV per atom and volumes by 1.5% on average. Its competing phases and elements may have used any of our builds. Put on one zero, their energies agreed within 0.13 meV per atom in nine of ten, but about one magnetic run in fifty ended in another state."}, "notes": ["The hull is built from a list of measured and predicted phases of these elements, in the same method. Most of those were relaxed by a learned potential and then loosely by DFT, which in a few left the potential's cell as it was.", "In our tests the cohesive energies of 22 transition metals missed by 0.4 eV per atom on average, and a compound carries its elements' errors in proportion.", "The states at the Fermi level are averaged over about 0.1 eV.", "A label such as Ni1 counts that element's sites, in the structure's order.", "Our list of phases has no other structure of this formula, so none was compared."], "caution": "Some of these results are doubtful; see the notes after them.", "values": {"formation_energy_eV_per_atom": -0.321, "energy_above_hull_meV_per_atom": 156, "cohesive_energy_eV_per_atom": 3.91, "band_gap_eV": 0.0, "states_at_fermi_level_per_eV_per_atom": 0.62, "unenhanced_sommerfeld_coefficient_mJ_per_K2_per_mol_of_atoms": 1.45, "density_g_per_cm3": 6.23, "volume_Å3_per_atom": 19.92, "magnetic_order": "none", "list_of_orders": [{"order": "parallel spins (0.2 μB on Ni)", "energy_meV_per_magnetic_atom": -2.1}, {"order": "parallel spins (0.2 μB on only half of the Ni)", "energy_meV_per_magnetic_atom": -1.0}, {"order": "no moments", "energy_meV_per_magnetic_atom": 0}], "dimensions_of_bonding": 3, "is_polar": false, "nearest_neighbours_Å": {"Ni–Ga": 2.34, "Ni–Si": 2.34, "Ba–Ni": 3.44}, "neighbours": {"Ba": "9 Ni (4 at 3.44, 4 at 3.55 and 1 at 3.86 Å), 6 Ga (4 at 3.46 and 2 at 3.51 Å), 2 Si at 3.51 Å and 4 Ba at 4.19 Å [1 more Ga at 3.95 Å]", "Ni1 and Ni2": "4 Ga at 2.35 Å, 4 Ni at 2.96 Å and 4 Ba at 3.55 Å", "Ni3": "2 Ga at 2.34 Å, 2 Si at 2.34 Å and 4 Ba at 3.44 Å", "Ga1": "4 Ni at 2.34 Å, 4 Si at 2.96 Å and 4 Ba at 3.51 Å", "Ga2": "4 Ni at 2.35 Å and 4 Ba at 3.46 Å", "Si": "4 Ni at 2.34 Å, 4 Ga at 2.96 Å and 4 Ba at 3.51 Å"}, "shortest_distances_of_other_pairs_Å": {"Ga–Ga": 3.66}, "lowest_mixture_of_other_formulas": [{"formula": "BaNi2Ga3", "space_group": "Cmcm", "share_of_atoms": 0.6, "formation_energy_eV_per_atom": -0.483, "structure_is_by_analogy": true}, {"formula": "BaNi2Si", "space_group": "Pmmn", "share_of_atoms": 0.4, "formation_energy_eV_per_atom": -0.467, "structure_is_from": "OQMD"}], "energy_above_that_mixture_meV_per_atom": 156}, "structure": {"cell": {"a": 4.186, "c": 11.366}, "sites": [["Ba", "2g", 0, 0.5, 0.2525], ["Ni", "1a", 0, 0, 0], ["Ni", "1b", 0.5, 0.5, 0], ["Ni", "2g", 0, 0.5, 0.5925], ["Ga", "1c", 0.5, 0.5, 0.5], ["Ga", "2g", 0, 0.5, 0.905], ["Si", "1d", 0, 0, 0.5]], "relaxed_in": "r²SCAN", "before_relaxation": {"source": "a guess, made by putting other elements into a known structure and scaling its cell", "space_group": "P-4m2", "cell": {"a": 4.366, "c": 9.743}, "sites": [["Ba", "2g", 0, 0.5, 0.2473], ["Ni", "1a", 0, 0, 0], ["Ni", "1b", 0.5, 0.5, 0], ["Ni", "2g", 0, 0.5, 0.6233], ["Ga", "1c", 0.5, 0.5, 0.5], ["Ga", "2g", 0, 0.5, 0.8765], ["Si", "1d", 0, 0, 0.5]]}}, "notes_on_the_results": {"notes": ["DFT reaches this structure both by itself and after a learned potential has taken the relaxation's first steps. No distortion of lower symmetry was looked for, except any that an order of spins or orbitals brings, so the crystal may be unstable against one.", "The crystal's relaxation moved far from the starting structure.", "The formation energy is relative to bcc Ba, ferromagnetic fcc Ni, α-Ga and diamond Si.", "This is the lowest state found from eight collinear starts. The list's distances and energies, per magnetic atom, are from rougher runs with fewer k-points, on the structure relaxed from parallel spins. With the full k-points, and relaxed only where that promised a gain, this state lies 0.1 meV per magnetic atom below parallel spins. The atoms that count as magnetic here are half of the Ni."]}, "run_times": {"relaxation_and_ground_state": ["The learned potential PET-OMat, first guess at the structure, which DFT may not use (10 atoms): 7 s on 4 vCPUs (Intel Xeon).", "r²SCAN single point, 15 runs (10 atoms): from 8 s (243 k-points, light settings) to 2.0 min (432 k-points, spin-polarised) on 4 vCPUs (AMD EPYC), summing to 7.7 min.", "r²SCAN single point, 5 runs (20 atoms, spin-polarised): from 34 s (98 k-points, light settings) to 48 s (100 k-points, light settings) on 16 vCPUs (AMD EPYC), summing to 3.3 min.", "r²SCAN relaxation, 2 runs (10 atoms): 14 s (196 k-points, 6 steps) and 22 s (486 k-points, 5 steps) on 16 vCPUs (AMD EPYC).", "r²SCAN relaxation, 2 runs (10 atoms): 24 s (100 k-points, 5 steps) and 36 s (72 k-points, 8 steps) on 4 vCPUs (AMD EPYC).", "r²SCAN single point with band energies (10 atoms, 256 k-points, bands at 121 k-points): 15 s on 16 vCPUs (AMD EPYC).", "Together these used 1.7 vCPU-hours."]}}